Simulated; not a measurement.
{"formula": "C5H5CuN3O5", "space_group": "Pnma", "property": "altermagnetism and spin splitting", "method": {"name": "r²SCAN+rVV10", "program": "dft", "known_error": "Its classing of a given order agreed with a second analysis for all 137 antiferromagnets in our tests, so it is as sure as the calculated order and structure."}, "notes": ["The remaining notes are on the crystal's structure and ground state.", "Without a U, the gap in r²SCAN+rVV10 of a compound with moments on an open d shell can be several times too narrow.", "r²SCAN+rVV10 can choose the wrong magnetic order, or give one to a crystal that really has none."], "structure": {"cell": {"a": 7.657, "b": 6.66, "c": 14.728}, "sites": [["Cu", "4c", 0.1162, 0.25, 0.1796], ["C", "4c", 0.2837, 0.25, 0.3598], ["C", "8d", 0.0685, 0.6462, 0.2608], ["C", "8d", 0.1294, 0.6459, 0.1075], ["O", "4c", 0.0192, 0.25, 0.5317], ["O", "4c", 0.2361, 0.25, 0.9574], ["O", "4c", 0.2959, 0.25, 0.2741], ["O", "4c", 0.3607, 0.25, 0.0905], ["O", "4c", 0.418, 0.25, 0.4088], ["N", "4c", 0.3717, 0.25, 0.0041], ["N", "8d", 0.1017, 0.5449, 0.1841], ["H", "4c", 0.1553, 0.25, 0.3933], ["H", "8d", 0.0421, 0.5627, 0.3224], ["H", "8d", 0.1515, 0.5612, 0.046]], "relaxed_in": "r²SCAN+rVV10", "starting_structure": "a measured one from the Crystallography Open Database"}, "values": {"is_altermagnet": false, "largest_spin_moment_within_a_sphere_μB": 0.66, "best_other_order_less_best_altermagnet_meV_per_magnetic_atom": -7.6}, "ground_state": {"method": "r²SCAN+rVV10", "program": "dft", "energy_above_hull_meV_per_atom": 424, "magnetic_order": "antiferromagnetic"}, "notes_on_the_results": {"notes": ["In the calculated order, spins are parallel out to 4.35 Å, and opposed in half of the Cu–Cu pairs at 6.50 Å and in all at 6.66 Å. The real crystal's pattern can be another.", "It isn't an altermagnet, since a translation takes one spin's atoms to the other's, which makes the two spins' bands the same at every k-point. Of the orders that were searched, the best altermagnet lies 7.6 meV per Cu higher. That compares the best order of each sort on the structure and k-points of the search's rougher runs, and so leaves out what each gains by relaxing."]}}